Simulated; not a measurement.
{"formula": "Gd4Al4O11", "space_group": "P1", "property": "relaxed structure and formation energy", "method": {"name": "r²SCAN", "program": "dft", "known_error": "On oxides and halides in our tests, it missed measured formation enthalpies by 0.07 eV per atom and volumes by 1% on average. Its competing phases and elements may have used any of our builds. Put on one zero, their energies agreed within 0.13 meV per atom in nine of ten, but about one magnetic run in fifty ended in another state."}, "notes": ["A learned potential took the relaxation's first steps, and DFT finished it. No distortion of lower symmetry was looked for, except any that an order of spins or orbitals brings, so the crystal may be unstable against one.", "The hull is built from a list of measured and predicted phases of these elements, in the same method. Most of those were relaxed by a learned potential and then loosely by DFT, which in a few left the potential's cell as it was.", "A label such as Gd1 counts that element's sites, in the structure's order.", "The formation energy is relative to ferromagnetic hcp Gd, fcc Al and O₂ molecules.", "Our list of phases has no other structure of this formula, so none was compared.", "Its gap is called direct or indirect in the zone of the magnetic cell, which is twice as large as the crystal's primitive cell and folds its bands.", "The gap in r²SCAN is typically 20 to 30% too narrow, by our tests.", "r²SCAN can choose the wrong magnetic order, or give one to a crystal that really has none."], "caution": "Some of these results are doubtful; see the notes after them.", "values": {"formation_energy_eV_per_atom": -3.401, "energy_above_hull_meV_per_atom": 76, "cohesive_energy_eV_per_atom": 6.65, "band_gap_eV": 1.24, "gap_is_direct": false, "least_direct_gap_eV": 1.27, "density_g_per_cm3": 7.35, "volume_Å3_per_atom": 10.85, "magnetic_order": "antiferromagnetic", "kind_of_order_is_decided_in_this_method": false, "net_moment_μB_per_formula_unit": 0.0, "dimensions_of_bonding": 3, "is_polar": true, "nearest_neighbours_Å": {"Al–O": 1.89, "Gd–O": 2.29}, "neighbours": {"Gd1": "10 O at 2.29 to 2.99 Å [1 more O at 3.14 Å]", "Gd2 and Gd4": "11 O at 2.29 to 3.13 Å and 6 Al at 3.08 to 3.26 Å", "Gd3": "11 O at 2.32 to 3.13 Å and 7 Al at 3.08 to 3.36 Å", "Al1 and Al4": "6 O at 1.89 to 1.91 Å [AlO₆ octahedron]", "Al2 and Al3": "5 O at 1.89 to 1.91 Å and 6 Gd at 3.08 to 3.26 Å [AlO₅ square pyramid]", "O1, O5, O6 and O11": "2 Al at 1.89 to 1.91 Å (156 to 158° apart) and 4 Gd (2 at 2.29 to 2.46 and 2 at 2.88 to 2.99 Å)", "O2, O3, O4, O7, O8 and O10": "2 Al at 1.89 to 1.91 Å (157 to 158° apart) and 3 Gd at 2.33 to 2.67 Å", "O9": "2 Al at 1.89 and 1.90 Å (159° apart) and 4 Gd (3 at 2.35 to 2.64 and 1 at 3.08 Å)"}, "shortest_distances_of_other_pairs_Å": {"Gd–Gd": 3.65, "Al–Al": 3.71}, "lowest_mixture_of_other_formulas": [{"formula": "GdAlO3", "space_group": "Pnma", "share_of_atoms": 0.936, "formation_energy_eV_per_atom": -3.579, "structure_is_from": "the Materials Project"}, {"formula": "GdAl2", "space_group": "Fd-3m", "share_of_atoms": 0.035, "formation_energy_eV_per_atom": -0.568, "structure_is_from": "the Materials Project"}, {"formula": "Gd2O3", "space_group": "Ia-3", "share_of_atoms": 0.029, "formation_energy_eV_per_atom": -3.722, "structure_is_from": "the Materials Project"}], "energy_above_that_mixture_meV_per_atom": 76}, "structure": {"cell": {"a": 5.252, "b": 5.275, "c": 7.44, "alpha": 89.93, "beta": 89.93, "gamma": 89.73}, "sites": [["Gd", "1a", 0, 0, 0], ["Gd", "1a", 0.015, 0.069, 0.5011], ["Gd", "1a", 0.4961, 0.5654, 0.504], ["Gd", "1a", 0.5143, 0.4984, 0.0021], ["Al", "1a", 0.0066, 0.5342, 0.2513], ["Al", "1a", 0.0064, 0.5327, 0.7512], ["Al", "1a", 0.5073, 0.0323, 0.7516], ["Al", "1a", 0.5073, 0.0334, 0.252], ["O", "1a", 0.0799, 0.5454, 0.0004], ["O", "1a", 0.2251, 0.8164, 0.2892], ["O", "1a", 0.2276, 0.8134, 0.7127], ["O", "1a", 0.2897, 0.3172, 0.2912], ["O", "1a", 0.4335, 0.0496, 0.0005], ["O", "1a", 0.5758, 0.0242, 0.5026], ["O", "1a", 0.7264, 0.7527, 0.7901], ["O", "1a", 0.7247, 0.7513, 0.2121], ["O", "1a", 0.7851, 0.2536, 0.7883], ["O", "1a", 0.7903, 0.2501, 0.2127], ["O", "1a", 0.9352, 0.5206, 0.5016]], "relaxed_in": "r²SCAN", "before_relaxation": {"source": "a calculated one from the Open Quantum Materials Database", "space_group": "P1", "cell": {"a": 5.222, "b": 5.287, "c": 7.427, "alpha": 89.94, "beta": 89.93, "gamma": 89.61}, "sites": [["Gd", "1a", 0, 0, 0], ["Gd", "1a", 0.0183, 0.0834, 0.5009], ["Gd", "1a", 0.4975, 0.5816, 0.5059], ["Gd", "1a", 0.52, 0.5012, 0.0029], ["Al", "1a", 0.0098, 0.5427, 0.2519], ["Al", "1a", 0.0127, 0.5383, 0.7514], ["Al", "1a", 0.5073, 0.0441, 0.7518], ["Al", "1a", 0.5097, 0.0426, 0.2525], ["O", "1a", 0.087, 0.5555, 0.001], ["O", "1a", 0.2244, 0.8288, 0.2915], ["O", "1a", 0.2245, 0.8278, 0.7115], ["O", "1a", 0.2967, 0.3301, 0.2951], ["O", "1a", 0.4318, 0.0615, 0.0011], ["O", "1a", 0.582, 0.0308, 0.503], ["O", "1a", 0.7237, 0.756, 0.7924], ["O", "1a", 0.7244, 0.7571, 0.2101], ["O", "1a", 0.7931, 0.2571, 0.7905], ["O", "1a", 0.7973, 0.255, 0.2109], ["O", "1a", 0.9332, 0.5281, 0.5017]]}}, "notes_on_the_results": {"notes": ["Through its 10 to 11 O, each Gd shares faces with 5 to 6 Gd and 4 to 6 Al, edges with 0 to 1 Gd and 2 to 4 Al, and corners with 10 to 11 Gd. Through their 6 O, Al1 and Al4 each share faces with 7 Gd, an edge with 1 Gd, and corners with 6 Al (Al–O–Al 156 to 158°). Through their 5 O, Al2 and Al3 each share faces with 4 Gd, edges with 4 Gd, and corners with 5 Al (Al–O–Al 156 to 159°).", "The magnetic order is undecided, since the lowest states are too close to rank with confidence."]}, "run_times": {"relaxation_and_ground_state": ["The learned potential PET-OMat, first guess at the structure, which DFT may not use (19 atoms): 12 s on 4 vCPUs (AMD EPYC).", "r²SCAN single point, 38 runs (spin-polarised): from 10 s (19 atoms, 48 k-points, light settings) to 59 s (38 atoms, 98 k-points) on 16 vCPUs (AMD EPYC), summing to 11 min.", "r²SCAN relaxation (19 atoms, 48 k-points, spin-polarised, 7 steps): 36 s on 16 vCPUs (AMD EPYC).", "r²SCAN single point with band energies, 2 runs (38 atoms, 98 k-points, spin-polarised): 79 s (bands at 14 k-points) and 1.9 min (bands at 70 k-points) on 16 vCPUs (AMD EPYC).", "Together these used 4.1 vCPU-hours."]}}